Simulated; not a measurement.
{"formula": "C14H10F6N6", "space_group": "C2/c", "property": "band gap", "method": {"name": "HSE06, without phonons or spin–orbit coupling, but for the values that name the coupling", "program": "dft", "known_error": "In our tests on crystals of molecules or rare-gas atoms, HSE06's gap was 2 to 4.6 eV narrower than our G₀W₀'s and 3.8 narrower than one measured band gap, though 0.3 above one edge of absorption."}, "structure": {"cell": {"a": 8.263, "b": 15.722, "c": 10.822, "beta": 98.31}, "sites": [["C", "4e", 0, 0.0442, 0.25], ["C", "4e", 0, 0.2138, 0.25], ["C", "8f", 0.0757, 0.0918, 0.3498], ["C", "8f", 0.1052, 0.3691, 0.9389], ["C", "8f", 0.1516, 0.1605, 0.624], ["C", "8f", 0.1896, 0.4529, 0.9556], ["C", "8f", 0.1943, 0.4826, 0.3663], ["C", "8f", 0.2084, 0.0801, 0.5731], ["H", "4e", 0, 0.2829, 0.25], ["H", "4e", 0, 0.9758, 0.25], ["H", "8f", 0.0204, 0.1694, 0.596], ["H", "8f", 0.1425, 0.4824, 0.269], ["H", "8f", 0.1777, 0.1579, 0.7257], ["H", "8f", 0.2131, 0.2159, 0.5916], ["N", "8f", 0.0756, 0.1762, 0.3522], ["N", "8f", 0.1622, 0.0501, 0.4538], ["N", "8f", 0.2233, 0.0282, 0.9356], ["F", "8f", 0.0459, 0.3772, 0.6264], ["F", "8f", 0.0896, 0.3322, 0.048], ["F", "8f", 0.1867, 0.3138, 0.8746]], "relaxed_in": "r²SCAN+rVV10", "starting_structure": "a measured one from the Crystallography Open Database"}, "values": {"band_gap_eV": 4.2, "gap_type": "direct", "valence_top_at": "Γ", "conduction_bottom_at": "Γ", "least_direct_gap_eV": 4.2, "band_gap_with_spin_orbit_eV": 4.2}, "ground_state": {"method": "r²SCAN+rVV10", "program": "dft", "energy_above_hull_meV_per_atom": 297, "band_gap_eV": 3.42, "magnetic_order": "none"}, "notes_on_the_results": {"notes": ["Spin–orbit coupling doesn't change the gap in r²SCAN on this structure, and so is taken not to change HSE06's.", "The remaining notes are on the crystal's structure and ground state.", "Its volume ends 7% smaller than in the measured structure from which it began. The calculation leaves out thermal and zero-point expansion."]}, "run_times": {"this_property": ["HSE06 single point with band energies (72 atoms, 12 k-points, bands at 4 k-points): 63 s on 32 vCPUs (Intel Xeon).", "r²SCAN single point, 2 runs (72 atoms): 13 s (18 k-points) and 22 s (60 k-points) on 16 vCPUs (Intel Xeon).", "r²SCAN single point with band energies, 2 runs (72 atoms, 18 k-points): 16 s (bands at 19 k-points) and 42 s (bands at 62 k-points) on 16 vCPUs (Intel Xeon).", "r²SCAN+SOC single point with band energies (72 atoms, 18 k-points, with a search for the band edges over many further k-points): 34 s on 16 vCPUs (Intel Xeon).", "Together these used 67 vCPU-minutes.", "Of these, the runs added for a study of the band edges with spin–orbit coupling (methods run: r²SCAN, r²SCAN+SOC) used 34 vCPU-minutes.", "A calculation may also rest on runs that weren't added for it."]}}